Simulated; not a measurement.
{"formula": "BaLaCoO4", "space_group": "Cm", "property": "Bader charges", "method": {"name": "r²SCAN+U (U = 2.3 eV on Co), with Bader's analysis of the density", "program": "our DFT code", "known_error": "In our tests on over 100 crystals, our DFT code's and VASP's mean charges of an element differed by 0.01 e in the median, and by about 0.3 e at most, in perchlorates, where our DFT code's match a calculation with all the electrons."}, "notes": ["Sites are numbered by element in the order of the structure's list, and are given only where an element's atoms differ by 0.05 e or more.", "A Bader charge is not an oxidation state: in a salt it's usually smaller, and in an alloy it also counts how the atoms share the space.", "Our own script averages the atoms' charges, and gives any maximum of the density on a bond between two like atoms of a non-metal or metalloid to those atoms.", "Electrons between the atoms, as in an electride, count as an atom's unless the density has a maximum there.", "The remaining notes are on the crystal's structure and ground state.", "r²SCAN+U can choose the wrong magnetic order, or give one to a crystal that really has none.", "With a U, an order of the d orbitals can distort a crystal far more than it really does."], "caution": "The crystal's structure or ground state is in some doubt; see the notes after the results.", "values": {"mean_charges_e": {"Ba": 1.53, "La": 2.11, "Co": 1.49, "O": -1.28}, "charges_of_unlike_sites_e": {"O1": -1.36, "O2": -1.29, "O3": -1.24}, "mean_basin_volumes_Å3": {"Ba": 21.3, "La": 18.5, "Co": 7.8, "O": 12.7}}, "structure": {"cell": {"a": 5.547, "b": 5.532, "c": 6.973, "beta": 113.15}, "sites": [["Ba", "2a", 0, 0, 0], ["La", "2a", 0.2861, 0, 0.5625], ["Co", "2a", 0.6467, 0, 0.2872], ["O", "2a", 0.4727, 0, 0.9388], ["O", "2a", 0.7985, 0, 0.601], ["O", "4b", 0.4059, 0.2498, 0.3081]], "relaxed_in": "r²SCAN+U (U = 2.3 eV on Co)", "starting_structure": "a calculated one from the Alexandria database"}, "ground_state": {"method": "r²SCAN+U", "program": "our DFT code", "energy_above_hull_meV_per_atom": 54, "magnetic_order": "ferromagnetic", "kind_of_order_is_decided_in_this_method": false}, "notes_on_the_results": {"notes": ["The remaining notes are on the crystal's structure and ground state.", "The crystal's structure is within 0.1 Å of space group I4mm.", "The crystal's relaxation began in space group I4mm with 7 atoms in the primitive cell, and didn't keep that symmetry.", "The crystal lies 54 meV per atom above another structure of this formula, one built by analogy with a form of BaLaGaO₄, in space group P2_12_12_1.", "The magnetic order is undecided, since the lowest states are too close to rank with confidence.", "The crystal comes out as a metal with its U, which suits insulators: a U favours moments, and an order of charges or orbitals that would open a gap can be missed."]}, "run_times": {"this_property": ["Our DFT code, r²SCAN+U single point with Bader charges (7 atoms, 945 k-points, spin-polarised): 62 s on 16 vCPUs (AMD EPYC)."]}}